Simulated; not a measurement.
{"material": "amorphous Sb₁₇Se₇₃S₁₀", "nominal_atomic_percent": {"S": 10.0, "Sb": 17.0, "Se": 73.0}, "how_its_cells_were_made": "A learned potential (a NEP) cooled 6 melts of about 100 atoms (starting temperature 1200 K) at 0.7 K/ps, under 0.3 GPa, and another, PET-MAD, annealed them. VASP, in r²SCAN+rVV10 without spin, then relaxed each glass's atoms and volume at 0 K. The melts were cooled under a load, which was chosen to bring six trial glasses near their measured densities. So fast a quench leaves more disorder than a real glass has, and the composition may really crystallise or unmix.", "cell": "Number 5 of 6. One cell's values scatter about the glass's.", "atoms_in_the_cell": {"S": 10, "Sb": 16, "Se": 71}, "structure": {"method": "A learned potential's quench, last relaxed in r²SCAN+rVV10 by our DFT code.", "cubic_cell_side_angstrom": 14.277, "positions_angstrom": {"S": [[5.52, 2.56, 3.11], [10.6, 5.22, 8.52], [8.17, 13.8, 8.23], [4.52, 11.01, 1.64], [5.48, 2.49, 12.24], [9.85, 12.72, 11.13], [8.38, 4.05, 2.68], [8.07, 10.07, 13.1], [8.82, 7.44, 10.62], [6.98, 4.74, 9.13]], "Sb": [[8.92, 7.37, 13.7], [8.45, 5.34, 7.24], [8.7, 9.92, 10.67], [6.43, 7.22, 9.87], [11.67, 7.3, 9.19], [14.11, 14.07, 3.0], [7.4, 1.86, 8.67], [8.21, 2.32, 0.85], [10.3, 5.56, 2.35], [5.63, 9.49, 12.9], [5.28, 0.16, 3.57], [2.57, 0.88, 6.23], [10.35, 0.12, 9.09], [10.67, 8.59, 4.83], [3.28, 3.2, 2.3], [8.08, 12.43, 1.68]], "Se": [[3.64, 7.1, 1.3], [8.07, 0.07, 13.54], [5.46, 2.16, 0.16], [9.02, 2.64, 6.4], [7.68, 7.91, 7.02], [0.35, 8.96, 11.41], [11.76, 12.98, 2.09], [0.9, 5.17, 4.73], [12.57, 3.56, 11.08], [5.56, 6.95, 12.39], [1.43, 2.74, 13.14], [14.08, 9.8, 2.09], [10.38, 5.07, 13.66], [12.74, 7.28, 14.03], [5.67, 12.59, 0.59], [6.25, 10.14, 10.02], [9.71, 9.0, 7.29], [11.25, 12.03, 7.43], [11.48, 2.53, 3.08], [3.09, 2.49, 8.25], [7.96, 12.33, 5.62], [10.58, 6.02, 5.04], [1.69, 5.86, 0.85], [13.77, 2.39, 2.59], [4.11, 13.92, 9.93], [12.33, 11.2, 10.34], [2.13, 4.95, 12.96], [6.02, 5.12, 5.83], [13.53, 7.25, 7.27], [6.1, 6.61, 4.09], [13.85, 3.53, 5.77], [3.72, 6.43, 8.05], [12.99, 13.47, 11.25], [3.89, 11.96, 11.23], [5.94, 0.63, 11.09], [11.12, 8.79, 13.31], [1.99, 6.35, 9.61], [3.69, 11.88, 5.35], [5.46, 5.66, 1.96], [0.01, 10.38, 9.48], [12.59, 11.13, 3.34], [8.4, 3.99, 13.04], [10.25, 13.67, 13.03], [13.32, 2.97, 13.2], [8.03, 0.45, 3.02], [3.9, 8.53, 6.99], [0.08, 13.34, 0.54], [2.05, 10.41, 4.48], [3.24, 8.39, 4.71], [13.2, 5.89, 10.97], [5.18, 0.63, 6.16], [10.81, 1.7, 0.96], [2.38, 13.76, 14.24], [13.53, 12.55, 6.93], [2.56, 0.72, 2.76], [8.93, 7.74, 2.05], [5.88, 9.28, 1.4], [11.09, 1.86, 7.05], [13.0, 9.1, 5.93], [13.97, 4.34, 7.98], [1.88, 12.28, 12.38], [2.42, 12.67, 7.2], [13.0, 7.72, 2.08], [7.48, 10.91, 3.81], [3.01, 4.2, 4.73], [2.49, 8.1, 11.2], [10.25, 12.87, 5.42], [0.72, 13.73, 10.19], [9.3, 2.15, 10.37], [14.05, 0.38, 8.03], [0.96, 2.75, 9.23]]}}, "density": {"method": "The volume that VASP's r²SCAN+rVV10 gave after the learned potential's quench.", "known_error": "It was about 4% under the measured density in 32 chalcogenide glasses and films.", "g_per_cm3": 4.49}, "thermal_conductivity": {"method": "Calculated by the harmonic theory of Allen and Feldman, in r²SCAN+rVV10 without spin, by our plane-wave PAW DFT code. That relaxed the cell's atoms again at its volume, to 0.003 eV/Å, and found its force constants by perturbation theory, at 300 eV and Γ. They were interpolated to 4×4×4 wavevectors. The long-ranged forces of the Born charges are left out in this cell, where the filled and empty levels at that k-point, which may be a defect's, lie within 0.5 eV, and the levels there are smeared by 0.05 eV. A mode's diffusivity sums its couplings to the others by the heat flux, and we gave that sum's delta function a Gaussian's standard deviation of 0.36 meV, which is four spacings of the lower half of the modes. The modes have Bose–Einstein statistics, and the structure is frozen at every temperature. Anharmonicity, the long free paths of sound waves, any electrons' heat and a film's interfaces are left out.", "known_error": "It usually reads low, and it failed its check on changes. For about 35 chalcogenide glasses and films at room temperature, it gave a median of about 0.75 of the measured value, and 0.6 to 1.15 for eight in ten. Most bulk selenides read about 0.7, as did Ge₂Sb₂Te₅, the best-measured film, while one laboratory's films and two Te-rich glasses mostly read high. It followed the changes among bulk Ge–Ga–Se glasses, but among like tellurides it did worse than assuming none. Other temperatures are unchecked, and many such glasses soften or crystallise below 600 K.", "cautions": ["Some of these results are doubtful; see the notes after them."], "at_300_k_w_per_m_k": 0.144, "along_x_y_and_z_at_300_k_w_per_m_k": [0.141, 0.14, 0.151], "by_temperature_w_per_m_k": {"100 K": 0.134, "150 K": 0.14, "200 K": 0.142, "250 K": 0.144, "300 K": 0.144, "400 K": 0.145, "500 K": 0.145, "600 K": 0.145}, "notes_on_the_results": {"cautions": ["In this cell, some interpolated modes away from Γ are imaginary, and are left out."]}}, "run_times": ["r²SCAN+rVV10 relaxation, perturbation theory and Allen–Feldman sums in our DFT code (97 atoms): 811 s on 16 vCPUs (AMD EPYC)."]}